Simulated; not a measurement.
{"formula": "Mg2GaVN4", "space_group": "Pmn2_1", "property": "surface energy and band edges", "of": {"face": "(1 0 0)", "terminations": ["GaVN2, with Mg2N2 at 1.61 Å beneath it as cut", "Mg2N2, with GaVN2 at 1.61 Å beneath it as cut"]}, "method": {"name": "r²SCAN on a slab", "program": "dft"}, "notes": ["The cut breaks 6.8 Mg–N (2.05 to 2.06 Å), 3.4 Ga–N (1.97 Å) and 3.4 V–N (1.84 Å) bonds per nm², for the two new faces together.", "The slab's two sides differ, so its energy and stress are their means, and any pair of numbers is in the order of the terminations.", "The slab is bare and stoichiometric. A learned potential (PET-OMat) chose its cut.", "The remaining notes are on the crystal's structure and ground state.", "The gap in r²SCAN is typically 20 to 30% too narrow, by our tests."], "caution": "Some of these results are doubtful; see the notes after them.", "structure": {"cell": {"a": 6.43, "b": 5.715, "c": 5.151}, "sites": [["Mg", "4b", 0.2495, 0.1711, 0], ["Ga", "2a", 0, 0.3408, 0.4946], ["V", "2a", 0, 0.6642, 0.9921], ["N", "2a", 0, 0.3711, 0.1166], ["N", "2a", 0, 0.6503, 0.6464], ["N", "4b", 0.2395, 0.8167, 0.0913]], "relaxed_in": "r²SCAN", "starting_structure": "a calculated one from the Alexandria database", "slab": {"atoms": 48, "thickness_A": 19.3, "surface_cell": {"a": 5.15, "b": 5.72, "gamma": 90.0}}}, "values": {"mean_surface_energy_J_per_m2": null, "ionisation_energy_eV": null, "electron_affinity_eV": null}, "ground_state": {"method": "r²SCAN", "program": "dft", "energy_above_hull_meV_per_atom": 31, "magnetic_order": "none"}, "notes_on_the_results": {"notes": ["As cut, the slab has an electric field inside, from a polar cut or from charge that passes between its sides, and it wasn't relaxed. Another termination of this face needn't have one. Such a field tilts a slab's levels, and makes its energy depend on its thickness. So its figures are unreliable, and none is given as a value."], "on_the_method": {"known_error": "None applies, since it gives no value."}}, "run_times": {"this_property": ["The learned potential PET-OMat, first guess at the structure, which DFT may not use (16 atoms): 9 s on 4 vCPUs (AMD EPYC).", "The learned potential PET-OMat, screening and relaxations of candidate slabs, 3 runs (at most 128 atoms): from 1.7 min (1 face) to 6.9 min (13 faces) on 16 vCPUs, summing to 12 min.", "r²SCAN relaxation in a fixed cell, 6 runs (cell with vacuum): from 22 s (32 atoms, 12 k-points, 5 steps) to 78 s (96 atoms, 6 k-points, 6 steps) on 16 vCPUs (Intel Xeon), summing to 5.0 min.", "r²SCAN single point, 7 runs: from 17 s (16 atoms, 80 k-points) to 40 s (32 atoms, 16 k-points, cell with vacuum) on 4 vCPUs (Intel Xeon), summing to 2.9 min.", "r²SCAN single point, 9 runs: from 19 s (48 atoms, 12 k-points, cell with vacuum) to 4.0 min (48 atoms, 110 k-points, cell with vacuum) on 16 vCPUs (Intel Xeon), summing to 10 min.", "r²SCAN single point with band energies, 3 runs (bands at 22 k-points, cell with vacuum): from 74 s (48 atoms, 16 k-points) to 2.7 min (80 atoms, 12 k-points) on 16 vCPUs (Intel Xeon), summing to 6.5 min.", "r²SCAN single point with band energies, 2 runs (16 atoms, bands at 1 k-point): 13 s (36 k-points) and 15 s (54 k-points) on 4 vCPUs (Intel Xeon).", "HSE06 single point with band energies (16 atoms, 54 k-points, bands at 6 k-points): 32 s on 16 vCPUs (Intel Xeon).", "HSE06 single point, 3 runs (6 k-points, cell with vacuum): from 45 s (32 atoms) to 1.9 min (64 atoms) on 16 vCPUs, summing to 4.6 min.", "Together these used 11 vCPU-hours.", "These runs were for 4 cuts of its faces together."]}}